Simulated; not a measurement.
{"formula": "Co4Al13", "space_group": "C2/m", "property": "optical response and colour of a metal", "method": {"name": "r²SCAN", "program": "dft", "known_error": "In our tests on 21 metals, its reflectance near 633 nm missed the measured one by 4 percentage points in the median, but by 19 to 28 in copper, TiN and AuAl₂, and in an earlier test by 38 in VN."}, "notes": ["The spectrum is that of independent particles, without local fields or spin–orbit coupling. The free electrons' damping isn't calculated, but taken as 0.1 eV. The transitions between bands are smeared by 0.1 eV, and their lifetimes, which would smooth peaks and dips, are left out.", "A reflectance is a flat surface's at normal incidence, and the colour is that of its mirror reflection in daylight. They and ε are means over polarisations. The film is free-standing and has that mean ε, and the sunlight is AM1.5G. The sphere is far smaller than the wavelength, and a value for a range is a mean over photon energy.", "The lowest plasmon is taken as the first energy at which ε₁ rises through zero with an ε₂ under 2, or under 5 if that zero is sharp. The strongest peak of energy loss can lie far higher. Over 8 eV ε₁ often grazes zero, so the plasmon can be many eV wide, and another zero could have counted. Its energy hasn't been tested against measurement.", "The remaining notes are on the crystal's structure and ground state.", "r²SCAN puts the magnetic metals Cr, Fe and Co too low in energy beside many of their compounds, so one that has been made can seem unstable, most of all where that element is among its competing phases."], "structure": {"cell": {"a": 16.837, "b": 4.096, "c": 7.66, "beta": 116.29}, "sites": [["Co", "4i", 0.2054, 0, 0.6951], ["Co", "4i", 0.4879, 0, 0.7705], ["Al", "2a", 0, 0, 0], ["Al", "4i", 0.085, 0, 0.3787], ["Al", "4i", 0.0929, 0, 0.8154], ["Al", "4i", 0.2454, 0, 0.1171], ["Al", "4i", 0.2987, 0, 0.5201], ["Al", "4i", 0.3734, 0, 0.9096], ["Al", "4i", 0.4158, 0, 0.3959]], "relaxed_in": "r²SCAN", "starting_structure": "a calculated one from the Open Quantum Materials Database"}, "values": {"unscreened_plasma_energy_of_free_electrons_eV": 3.27, "least_unscreened_plasma_energy_over_polarisations_eV": 2.85, "polarisation_of_plasmon_and_onset": "in the direction in which the crystal conducts best", "lowest_plasmon_eV": 17.9, "interband_onset_eV": null, "reflectance_percent": {"450 nm": 51, "550 nm": 52, "633 nm": 51, "650 nm": 50}, "permittivity_at_633_nm": {"ε1": 13, "ε2": 22}, "interband_ε2": {"0.5 eV": 36, "0.75 eV": 21, "1 eV": 17, "1.25 eV": 21, "1.5 eV": 22, "2 eV": 22, "3 eV": 21, "5 eV": 13}, "colour_CIELAB": {"L*": 77, "a*": -1, "b*": 0, "C*": 1}, "sunlight_absorbed_by_an_opaque_piece_percent": 48, "daylight_through_a_10_nm_film_percent": 18, "width_of_hyperbolic_range_eV": 0.0, "absorption_of_a_small_sphere_in_water_um2_per_um3": {"400 to 700 nm": 9.2, "700 to 1350 nm": 4.0}, "mean_interband_ε2_from_800_to_2500_nm": 22}, "ground_state": {"method": "r²SCAN", "program": "dft", "energy_above_hull_meV_per_atom": 49, "magnetic_order": "none"}, "notes_on_the_results": {"notes": ["The free electrons' plasma energy is 3.27 eV (3.8 along b, 3.1 at 13° from c and 2.8 at 13° from a). The plasmon is given for light polarised in the direction in which the crystal conducts best. That polarisation's ε₁ first rises through zero at 0.91 eV, but with an ε₂ of 18 that is too damped to count as a plasmon. The lowest zero that is sharp, or has little loss, is the plasmon at 17.90 eV.", "Up to 8 eV, the mean ε₂ of the transitions between bands has local peaks of 24 at 2.4 eV and 24 at 4.0 eV. For light polarised in the direction in which the crystal conducts best, the ε₂ of the transitions between bands is already over 1 at 0.3 eV, the lowest energy that is looked at, so no onset is given. A clear window, in which it stays under 1 just above the plasmon, is looked for only where the plasmon lies under 5 eV.", "At 633 nm, depending on the polarisation, the reflectance runs from 49 to 52%, a contrast of 3 points.", "The absorption of a small sphere of it in water has no strong, clear peak between 0.5 and 5 eV, but rises to 33 μm² per μm³ by 5 eV. The sphere's plasmon needs ε₁ near −3.5 and a small ε₂.", "From 0.58 eV to 0.90 eV, ε₁ is negative for one polarisation and positive for another, and that is the widest of several such stretches. But to count as hyperbolic it has to be larger in size than ε₂ in both, and no such range is 0.05 eV wide. Within that stretch it comes nearest at 0.75 eV, where ε is −11 + 24i along b and 10 + 23i at 13° from a.", "The remaining notes are on the crystal's structure and ground state.", "Another structure of this formula, in space group Pnnm, lies 43 meV per atom below the crystal."]}, "run_times": {"this_property": ["r²SCAN single point with independent-particle optics (17 atoms, 288 k-points, 94 empty bands): 20 min on 16 vCPUs (AMD EPYC)."]}}